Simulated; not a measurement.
{"formula": "CaAl2Se4", "space_group": "P4/nbm", "property": "effective masses", "method": {"name": "r²SCAN+rVV10 without spin–orbit coupling or phonons, as the bare bands' conductivity masses, averaged over each edge's carriers at 300 K", "program": "The DFT code and BoltzTraP2 26.3.1", "known_error": "In our tests against HSE06 with spin–orbit coupling, r²SCAN's mean masses were 8% off for the electrons of 12 semiconductors and 13% off for the holes of nine, which were mostly too light."}, "notes": ["A carrier's mass is the harmonic mean over directions.", "The distance to the next band is the least at one k-point, among the states within 0.1 eV of the edge.", "Coordinates of k are in the reciprocal axes of the conventional cell.", "The remaining notes are on the crystal's structure and ground state.", "The gap in r²SCAN+rVV10 is typically 20 to 30% too narrow, by our tests."], "caution": "The crystal's structure or ground state is in some doubt; see the notes after the results.", "values": {"electron_mass_mₑ": 0.42, "electron_masses_by_direction_mₑ": {"in the ab plane": 0.63, "along c": 0.25}, "electron_density_of_states_mass_mₑ": 0.46, "effective_density_of_conduction_states_at_300_K_per_cm3": 7.8e+18, "conduction_bottom_at": "Z", "distance_to_the_next_conduction_band_eV": 0.88, "hole_mass_mₑ": 0.74, "hole_masses_by_direction_mₑ": {"in the ab plane": 0.59, "along c": 1.5}, "hole_density_of_states_mass_mₑ": 2.2, "effective_density_of_valence_states_at_300_K_per_cm3": 8.4e+19, "valence_top_at": "near k = (0.26, 0.26, 0)", "distance_to_the_next_valence_band_eV": 0.0}, "structure": {"origin_choice": 2, "cell": {"a": 7.495, "c": 6.185}, "sites": [["Ca", "2a", 0.25, 0.25, 0], ["Al", "2c", 0.75, 0.25, 0], ["Al", "2d", 0.75, 0.25, 0.5], ["Se", "8m", 0.0772, 0.9228, 0.247]], "relaxed_in": "r²SCAN+rVV10", "starting_structure": "a guess, made by putting other elements into a structure that a learned potential had relaxed, and scaling its cell"}, "ground_state": {"method": "r²SCAN+rVV10", "program": "dft", "energy_above_hull_meV_per_atom": 8, "magnetic_order": "none"}, "notes_on_the_results": {"notes": ["The remaining notes are on the crystal's structure and ground state.", "The crystal lies 8 meV per atom above another structure of this formula, one from OQMD in space group Fddd."]}, "run_times": {"this_property": ["r²SCAN+rVV10 single point with band energies (14 atoms, 36 k-points, bands at 26 k-points): 14 s on 4 vCPUs (AMD EPYC).", "r²SCAN+rVV10 single point with band energies, 5 runs (14 atoms, 36 k-points): from 11 s (bands at 249 k-points) to 19 s (bands at 320 k-points) on 16 vCPUs (AMD EPYC), summing to 76 s.", "BoltzTraP2, band interpolation and Boltzmann transport (14 atoms, 5 bands, 622 irreducible k-points): 11 s on 4 vCPUs (AMD EPYC).", "Together these used 22 vCPU-minutes."]}}